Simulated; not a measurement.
{"formula": "BaSrPd2P2", "space_group": "P-3m1", "property": "surface energy and work function", "of": {"face": "(1 0 -1 0)", "termination": "half a plane of BaSr, with PdP at 1.21 Å beneath it as cut"}, "method": {"name": "r²SCAN on a slab", "program": "dft", "known_error": "In our r²SCAN tests, work functions were 0.2 eV too low on average and up to 0.7 (37 faces of 16 crystals), and five elements' mean surface energies within 21% of measurement; compounds' are untested."}, "notes": ["The surface stress is rough: in our test on one face of a metal, it went from 0.8 to 1.9 N/m with the mesh and the thickness.", "The cut leaves half of one plane on each side, and a face that ends in a whole plane can have very different values.", "The cut breaks 7.8 Ba–P (3.40 Å), 7.8 Sr–P (3.27 Å), 7.8 Sr–Pd (3.27 Å) and 5.2 Pd–P (2.41 Å) bonds per nm², for the two new faces together.", "The slab is bare and stoichiometric. A learned potential (PET-OMat) chose its cut and starting positions, from which r²SCAN relaxed it. A reconstruction may have been missed, and no other thickness was tried."], "caution": "Some of these results are doubtful; see the notes after them.", "values": {"surface_energy_J_per_m2": 1.08, "work_function_eV": 2.08, "tensile_surface_stress_averaged_over_directions_N_per_m": 0.5, "outer_atoms_move_out_from_slab_middle_A": {"Sr": -0.31, "Ba": -0.13}}, "structure": {"cell": {"a": 4.173, "c": 9.236}, "sites": [["Ba", "1a", 0, 0, 0], ["Sr", "1b", 0, 0, 0.5], ["Pd", "2d", "1/3", "2/3", 0.2605], ["P", "2d", "1/3", "2/3", 0.7396]], "relaxed_in": "r²SCAN", "starting_structure": "a calculated one from the Alexandria database", "slab": {"atoms": 48, "thickness_A": 14.5, "surface_cell": {"a": 8.35, "b": 9.24, "gamma": 90.0}}}, "ground_state": {"method": "r²SCAN", "program": "dft", "energy_above_hull_meV_per_atom": 18, "magnetic_order": "none"}, "notes_on_the_results": {"notes": ["Those differ slightly, which adds to the error of any difference between the runs, and can by itself fail a check.", "Another cut of this face gives 1.12 J/m²."]}, "run_times": {"this_property": ["The learned potential PET-OMat, first guess at the structure, which DFT may not use (6 atoms): 7 s on 4 vCPUs (Intel Xeon).", "The learned potential PET-OMat, screening and relaxations of candidate slabs, 4 runs (at most 112 atoms): from 28 s (1 face) to 3.2 min (13 faces) on 16 vCPUs (AMD EPYC), summing to 4.9 min.", "r²SCAN relaxation in a fixed cell, 4 runs (cell with vacuum): from 40 s (24 atoms, 45 k-points, 5 steps) to 2.4 min (48 atoms, 20 k-points, 6 steps) on 16 vCPUs (Intel Xeon), summing to 5.6 min.", "r²SCAN single point, 5 runs: from 47 s (12 atoms, 832 k-points) to 94 s (48 atoms, 42 k-points, cell with vacuum) on 16 vCPUs (Intel Xeon), summing to 6.3 min.", "r²SCAN single point, 2 runs (6 atoms): 76 s (1,404 k-points) and 88 s (1,495 k-points) on 4 vCPUs (Intel Xeon).", "r²SCAN single point (24 atoms, 104 k-points, cell with vacuum): 99 s on 16 vCPUs (Intel Xeon).", "Together these used 5.1 vCPU-hours.", "These runs were for 4 cuts of its faces together."]}}